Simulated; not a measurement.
{"formula": "Ni6OF11", "space_group": "Cm", "property": "electric field gradients and quadrupole couplings", "method": {"name": "r²SCAN+U (U = 2.4 eV on Ni)", "program": "our DFT code", "known_error": "In our tests on 74 crystals, none a known magnet or with a U, 83 quadrupole couplings lay typically 10% from the measured ones, but small ones can be far off, and in four salts with nearly degenerate d orbitals Fe's Mössbauer splittings were mostly 1.6 to 3 times too large."}, "notes": ["The gradients are for atoms at rest. Vzz is the tensor's principal value of largest size. A coupling is the size of eQVzz/h, for the isotope's tabulated quadrupole moment Q (Stone, IAEA, INDC(NDS)-0833, 2021). A site's number counts its element's sites in the structure's order.", "The gradients are those of the magnetic state, whose order, uneven filling of the orbitals or slight distortion can give a site a gradient or an asymmetry that the structure's symmetry forbids. Where it makes a site's atoms differ, the largest is given. An NQR line leaves out the hyperfine field of that order, which would split it.", "The remaining notes are on the crystal's structure and ground state.", "In our tests on five chlorides and bromides, the gap in r²SCAN with a U was up to 1.5 eV too narrow. We have tested no fluoride, whose gap may be several eV too narrow.", "r²SCAN+U can choose the wrong magnetic order, or give one to a crystal that really has none."], "caution": "Some of these results are doubtful; see the notes after them.", "structure": {"cell": {"a": 8.975, "b": 6.62, "c": 7.227, "beta": 111.82}, "sites": [["Ni", "2a", 0, 0, 0], ["Ni", "2a", 0.0019, 0, 0.4866], ["Ni", "2a", 0.3234, 0, 0.3275], ["Ni", "2a", 0.3318, 0, 0.8248], ["Ni", "2a", 0.6631, 0, 0.1583], ["Ni", "2a", 0.6675, 0, 0.6576], ["O", "2a", 0.0978, 0, 0.2887], ["F", "2a", 0.2317, 0, 0.0268], ["F", "2a", 0.4349, 0, 0.6249], ["F", "2a", 0.5578, 0, 0.3582], ["F", "2a", 0.7655, 0, 0.9564], ["F", "2a", 0.9021, 0, 0.6958], ["F", "4b", 0.1662, 0.1979, 0.6577], ["F", "4b", 0.3288, 0.3038, 0.3269], ["F", "4b", 0.4981, 0.1974, 0.9911]], "relaxed_in": "r²SCAN+U (U = 2.4 eV on Ni)", "starting_structure": "a calculated one from the Materials Project"}, "values": {"sites": {"Ni1": {"Vzz_1e21_V_per_m2": 2.95, "asymmetry": 0.61, "isotope": "61Ni", "quadrupole_coupling_size_MHz": 11.6, "highest_NQR_line_MHz": 6.12}, "Ni2": {"Vzz_1e21_V_per_m2": -4.12, "asymmetry": 0.76, "isotope": "61Ni", "quadrupole_coupling_size_MHz": 16.1, "highest_NQR_line_MHz": 8.81}, "Ni3": {"Vzz_1e21_V_per_m2": 3.35, "asymmetry": 0.61, "isotope": "61Ni", "quadrupole_coupling_size_MHz": 13.1, "highest_NQR_line_MHz": 6.96}, "Ni4": {"Vzz_1e21_V_per_m2": -1.68, "asymmetry": 0.04, "isotope": "61Ni", "quadrupole_coupling_size_MHz": 6.59, "highest_NQR_line_MHz": 3.29}, "Ni5": {"Vzz_1e21_V_per_m2": -0.91, "asymmetry": 0.05, "isotope": "61Ni", "quadrupole_coupling_size_MHz": 3.55, "highest_NQR_line_MHz": 1.78}, "Ni6": {"Vzz_1e21_V_per_m2": -0.9, "asymmetry": 0.17, "isotope": "61Ni", "quadrupole_coupling_size_MHz": 3.54, "highest_NQR_line_MHz": 1.78}, "O": {"Vzz_1e21_V_per_m2": 16.8, "asymmetry": 0.13, "Vzz_axis": "along b", "isotope": "17O", "quadrupole_coupling_size_MHz": 10.4, "highest_NQR_line_MHz": 3.11}, "F1": {"Vzz_1e21_V_per_m2": -9.27, "asymmetry": 0.54}, "F2": {"Vzz_1e21_V_per_m2": -9.41, "asymmetry": 0.29}, "F3": {"Vzz_1e21_V_per_m2": -8.87, "asymmetry": 0.34}, "F4": {"Vzz_1e21_V_per_m2": -9.45, "asymmetry": 0.41}, "F5": {"Vzz_1e21_V_per_m2": -9.12, "asymmetry": 0.43}, "F6": {"Vzz_1e21_V_per_m2": -9.6, "asymmetry": 0.43}, "F7": {"Vzz_1e21_V_per_m2": -9.5, "asymmetry": 0.36}, "F8": {"Vzz_1e21_V_per_m2": -9.62, "asymmetry": 0.46}}}, "ground_state": {"method": "r²SCAN+U", "program": "our DFT code", "energy_above_hull_meV_per_atom": 34, "magnetic_order": "antiferromagnetic"}, "notes_on_the_results": {"notes": ["By Löwdin's projections, O's p orbital along the axis of Vzz holds 1.23 electrons, and the two across it 1.80 each on average. These counts move charge from anions to cations, so they compare only between sites with like neighbours, and to about 0.03 electron. In our tests such counts followed large changes of a gradient, but not always those of about 10%.", "The gradient at Ni1, Ni2, Ni3, Ni4, Ni5 and Ni6 is less sure than the known error says. In our repeats of gradients over 0.3 × 10²¹ V/m² that passed our other checks, our DFT code's and VASP's sizes differed by over a quarter at 17 of 48 sites of Ni and 12 of 44 of Ir, against 4% of all others."]}, "run_times": {"this_property": ["Our DFT code, r²SCAN+U single point with electric field gradients (36 atoms, 98 k-points, spin-polarised): 2.7 min on 16 vCPUs (AMD EPYC).", "Our DFT code, r²SCAN+U single point (36 atoms, 98 k-points, spin-polarised): 3.0 min on 16 vCPUs (AMD EPYC).", "Together these used 91 vCPU-minutes."]}}